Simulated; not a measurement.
{"formula": "Sr4MnRe2O12", "space_group": "R-3m", "property": "magnetic ground state among collinear orders", "method": {"name": "r²SCAN+U (U = 1.7 eV on Mn)", "program": "dft", "known_error": "On oxides and halides with a U in our tests, it told rightly whether a magnet has a net moment or is an antiferromagnet in 158 of 184, missed measured ordered moments by 0.3 μB on average, and gave an order to 10 of 11 that really have none. Its competing phases and elements may have used any of our builds. Put on one zero, their energies agreed within 0.13 meV per atom in nine of ten, but about one magnetic run in fifty ended in another state."}, "notes": ["The moments are spins alone, and a site's is that within a sphere whose radius is about 0.4 of its atom's shortest bond.", "The values with spin–orbit coupling rest on a further run, with no atom moved and the spins started along c. All the others leave it out.", "In our tests on oxides, the gap in r²SCAN with a U missed measured ones by 0.5 eV on average, and was about as often too wide as too narrow."], "caution": "Some of these results are doubtful; see the notes after them.", "structure": {"cell": {"a": 5.582, "c": 26.933}, "sites": [["Sr", "6c", 0, 0, 0.1323], ["Sr", "6c", 0, 0, 0.2919], ["Mn", "3a", 0, 0, 0], ["Re", "6c", 0, 0, 0.4223], ["O", "18h", 0.1561, 0.8439, 0.6222], ["O", "18h", 0.1624, 0.8376, 0.4568]], "relaxed_in": "r²SCAN+U (U = 1.7 eV on Mn)", "starting_structure": "a guess, made by putting other elements into a known structure and scaling its cell"}, "values": {"magnetic_order": "antiferromagnetic", "kind_of_order_is_decided_in_this_method": true, "net_moment_μB_per_formula_unit": 0.0, "site_moments_μB": {"Mn": [4.07, -4.07]}, "with_spin_orbit": {"sizes_of_spin_moments_μB": {"Mn": 4.06}}, "without_it_on_the_same_k_points": {"sizes_of_spin_moments_μB": {"Mn": 4.07}}, "list_of_orders": [{"order": "the ground state's order (spins opposed in 2/3 of the Mn–Mn pairs at 5.58 Å and 1/3 at 9.54 Å)", "energy_meV_per_magnetic_atom": -10.1}, {"order": "spins opposed in 2/3 of the Mn–Mn pairs at 5.58 Å and 2/3 at 9.54 Å", "energy_meV_per_magnetic_atom": -10.1}, {"order": "spins opposed in none of the Mn–Mn pairs at 5.58 Å and all at 9.54 Å", "energy_meV_per_magnetic_atom": -0.1}, {"order": "parallel spins", "energy_meV_per_magnetic_atom": 0}]}, "ground_state": {"method": "r²SCAN+U", "program": "dft", "energy_above_hull_meV_per_atom": 0}, "notes_on_the_results": {"notes": ["By their coarse meshes of k-points, the list's energies can be several meV off.", "Spins are opposed in 2/3 of the Mn–Mn pairs at 5.58 Å. The spins form alternating (101) layers, 4.8 Å apart.", "This is the lowest state found from four collinear starts. The list's distances and energies, per Mn, are from rougher runs with fewer k-points, on the structure relaxed from parallel spins. With the full k-points, and relaxed only where that promised a gain, this state lies 10.1 meV per Mn below parallel spins. Relaxing this order promised next to no gain, so its structure is the one to which the parallel start relaxed.", "By our own fit to the orders' energies, the Mn–Mn pairs at 5.58 Å favour opposed spins, yet this order has 1/3 of them parallel. So a non-collinear order, which this search leaves out, is likely to be lower."]}}